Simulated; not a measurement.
{"formula": "Hf2Fe2CoRhAl2", "space_group": "P-4m2", "property": "relaxed structure and formation energy", "method": {"name": "r²SCAN", "program": "dft", "known_error": "On alloys and other crystals with few anions or none in our tests, it missed measured formation enthalpies by 0.05 eV per atom and volumes by 1.5% on average. Its competing phases and elements may have used any of our builds. Put on one zero, their energies agreed within 0.13 meV per atom in nine of ten, but about one magnetic run in fifty ended in another state."}, "notes": ["A learned potential took the relaxation's first steps, and DFT finished it. No distortion of lower symmetry was looked for, except any that an order of spins or orbitals brings, so the crystal may be unstable against one.", "The values with spin–orbit coupling rest on a further run, with no atom moved. All the others leave it out.", "The hull is built from a list of measured and predicted phases of these elements, in the same method. Most of those were relaxed by a learned potential and then loosely by DFT, which in a few left the potential's cell as it was.", "In our tests the cohesive energies of 22 transition metals missed by 0.4 eV per atom on average, and a compound carries its elements' errors in proportion.", "A label such as Fe1 counts that element's sites, in the structure's order.", "Our list of phases has no other structure of this formula, so none was compared.", "r²SCAN puts the magnetic metals Cr, Fe and Co too low in energy beside many of their compounds, so one that has been made can seem unstable, most of all where that element is among its competing phases. In our tests, the formation energies of CoSb, Co₂P, Zr₂Co, HfCo₂, FeGe, FeSi and Cr₃Si lay about 0.1 to 0.2 eV per atom above measured ones, but those of Pt's alloys with Cr or Fe (CrPt₃, FePt, FePt₃ and Fe₃Pt) lay about as far below.", "In an intermetallic compound, boride, carbide or silicide of a transition metal, the gap in r²SCAN can be too wide as well as too narrow."], "caution": "Some of these results are doubtful; see the notes after them.", "values": {"formation_energy_eV_per_atom": -0.513, "energy_above_hull_meV_per_atom": 81, "cohesive_energy_eV_per_atom": 5.44, "band_gap_eV": 0.16, "gap_is_direct": false, "least_direct_gap_eV": 0.18, "density_g_per_cm3": 10.27, "volume_Å3_per_atom": 13.83, "magnetic_order": "none", "formation_energy_with_spin_orbit_eV_per_atom": -0.519, "band_gap_with_spin_orbit_eV": 0.12, "least_direct_gap_with_spin_orbit_eV": 0.14, "dimensions_of_bonding": 3, "is_polar": false, "nearest_neighbours_Å": {"Hf–Co": 2.59, "Hf–Fe": 2.59, "Fe–Al": 2.61, "Rh–Al": 2.62}, "neighbours": {"Hf": "4 Fe (2 at 2.59 and 2 at 2.65 Å), 2 Co at 2.59 Å, 2 Rh at 2.65 Å and 6 Al (1 at 2.97, 4 at 3.02 and 1 at 3.08 Å)", "Fe1": "4 Hf at 2.59 Å, 4 Al at 2.61 Å, 4 Co at 3.02 Å and 2 Rh at 3.03 Å", "Fe2": "4 Al at 2.62 Å, 4 Hf at 2.65 Å, 4 Rh at 3.02 Å and 2 Co at 3.03 Å", "Co": "4 Hf at 2.59 Å, 4 Al at 2.61 Å and 6 Fe (4 at 3.02 and 2 at 3.03 Å)", "Rh": "4 Al at 2.62 Å, 4 Hf at 2.65 Å and 6 Fe (4 at 3.02 and 2 at 3.03 Å)", "Al": "4 Fe (2 at 2.61 and 2 at 2.62 Å), 2 Co at 2.61 Å, 2 Rh at 2.62 Å and 6 Hf (1 at 2.97, 4 at 3.02 and 1 at 3.08 Å)"}, "lowest_mixture_of_other_formulas": [{"formula": "HfFe2", "space_group": "Fd-3m", "share_of_atoms": 0.375, "formation_energy_eV_per_atom": -0.256, "structure_is_from": "the Materials Project"}, {"formula": "Co2HfAl", "space_group": "Fm-3m", "share_of_atoms": 0.25, "formation_energy_eV_per_atom": -0.554, "structure_is_from": "the Materials Project"}, {"formula": "Hf6Rh7Al16", "space_group": "Fm-3m", "share_of_atoms": 0.201, "formation_energy_eV_per_atom": -0.862, "structure_is_from": "the Materials Project"}, {"formula": "RhAl", "space_group": "Pm-3m", "share_of_atoms": 0.111, "formation_energy_eV_per_atom": -1.167, "structure_is_from": "the Materials Project"}, {"formula": "HfRhAl", "space_group": "Pnma", "share_of_atoms": 0.062, "formation_energy_eV_per_atom": -0.913, "structure_is_from": "our own calculations"}], "energy_above_that_mixture_meV_per_atom": 81}, "structure": {"cell": {"a": 4.276, "c": 6.052}, "sites": [["Hf", "2g", 0, 0.5, 0.2427], ["Fe", "1a", 0, 0, 0], ["Fe", "1c", 0.5, 0.5, 0.5], ["Co", "1b", 0.5, 0.5, 0], ["Rh", "1d", 0, 0, 0.5], ["Al", "2g", 0, 0.5, 0.7515]], "relaxed_in": "r²SCAN", "before_relaxation": {"source": "a calculated one from the Open Quantum Materials Database", "space_group": "P-4m2", "cell": {"a": 4.291, "c": 6.071}, "sites": [["Hf", "2g", 0, 0.5, 0.2431], ["Fe", "1a", 0, 0, 0], ["Fe", "1c", 0.5, 0.5, 0.5], ["Co", "1b", 0.5, 0.5, 0], ["Rh", "1d", 0, 0, 0.5], ["Al", "2g", 0, 0.5, 0.7532]]}}, "notes_on_the_results": {"notes": ["With a gap as narrow as this crystal's, r²SCAN can put the wrong valley lowest, as it does in Ge.", "The formation energy is relative to hcp Hf, ferromagnetic bcc Fe, ferromagnetic fcc Co (lower in r²SCAN than its usual form), fcc Rh and fcc Al.", "This is the lowest state found from six collinear starts. With the two compared states relaxed and with the full k-points, the best magnetic state is antiferromagnetic, with moments of up to 2.2 μB, and lies 32 meV per Fe or Co atom higher.", "The band gap is indirect, from Γ to Z. The least direct gap lies at Γ.", "Spin–orbit coupling changes the gap by at most a third, and on average narrows the direct gaps by under a third of the least one, so the bands are taken not to be inverted by it."]}, "run_times": {"relaxation_and_ground_state": ["The learned potential PET-OMat, first guess at the structure, which DFT may not use (8 atoms): 10 s on 4 vCPUs (AMD EPYC).", "r²SCAN single point, 15 runs: from 6 s (8 atoms, 100 k-points, light settings) to 50 s (16 atoms, 54 k-points, spin-polarised, light settings) on 4 vCPUs (AMD EPYC), summing to 4.8 min.", "r²SCAN single point, 3 runs (16 atoms, spin-polarised): from 16 s (128 k-points, light settings) to 57 s (392 k-points) on 16 vCPUs (AMD EPYC), summing to 1.9 min.", "r²SCAN relaxation (8 atoms, 150 k-points, 4 steps): 13 s on 4 vCPUs (AMD EPYC).", "r²SCAN relaxation, 2 runs (16 atoms, spin-polarised): 76 s (150 k-points, 10 steps) and 91 s (392 k-points, 5 steps) on 16 vCPUs (AMD EPYC).", "r²SCAN single point, 2 runs (8 atoms, 256 k-points, spin-polarised, light settings): 48 to 52 s each on 4 vCPUs (AMD EPYC).", "r²SCAN single point (16 atoms, 128 k-points, spin-polarised, light settings): 3.2 min on 16 vCPUs (AMD EPYC).", "r²SCAN relaxation, with its SCF unconverged (8 atoms, 294 k-points, spin-polarised): 88 s on 16 vCPUs (AMD EPYC).", "r²SCAN relaxation (8 atoms, 294 k-points, spin-polarised, 10 steps): 7.6 min on 16 vCPUs (AMD EPYC).", "r²SCAN single point with band energies, 6 runs (8 atoms, 192 k-points): from 9 s (bands at 24 k-points) to 20 s (bands at 124 k-points) on 4 vCPUs (AMD EPYC), summing to 67 s.", "r²SCAN+SOC single point with band energies (8 atoms, 96 k-points, bands at 10 k-points): 24 s on 4 vCPUs (AMD EPYC).", "r²SCAN+SOC single point with band energies (8 atoms, 96 k-points, with a search for the band edges over many further k-points): 8 s on 16 vCPUs (AMD EPYC).", "Together these used 5.1 vCPU-hours."]}}